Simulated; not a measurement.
{"formula": "AlSiP", "space_group": "R3m", "property": "Seebeck coefficient against doping and temperature", "of": {"carriers": "electrons"}, "method": {"name": "Boltzmann equation at a constant relaxation time, on r²SCAN's bands with spin–orbit coupling", "program": "The DFT code and BoltzTraP2 26.3.1", "known_error": "In our only tests with gaps over 1 eV in r²SCAN, on three oxides and TiCoSb, whose gaps reach 2.2 eV, it fell short of all 14 measured coefficients, typically by a third. Our checks add no k-points between the lines that a note describes, so a value can occasionally be off by several times what they show, above all where many bands cross near an edge, as in a supercell."}, "notes": ["Each mass is that of one parabolic band with as many electrons and the same conductivity or Seebeck coefficient.", "The values without an axis are for grains of all orientations side by side.", "While one sign of carrier conducts, the coefficient depends on how the relaxation time changes with energy, and not on its length. The second set of values has scattering in proportion to the density of states, which in doped crystals missed measurements by more, nearly always falling short, and sometimes had the wrong sign.", "The highest power factor is sought among the dopings of 10¹⁷ to 10²¹ per cm³ that give the coefficient the carriers' own sign, and leave the Fermi level within 0.5 eV of the gap.", "Doping only moves the Fermi level in the static crystal's bands, which is crude at 10²¹ per cm³. Phonon drag and polarons are left out, and whether the crystal can be so doped or so heated isn't calculated.", "The remaining notes are on the crystal's structure and ground state.", "The gap in r²SCAN is typically 20 to 30% too narrow, by our tests."], "structure": {"cell": {"a": 3.856, "c": 28.693}, "sites": [["Al", "3a", 0, 0, 0], ["Al", "3a", 0, 0, 0.4445], ["Si", "3a", 0, 0, 0.2194], ["Si", "3a", 0, 0, 0.9133], ["P", "3a", 0, 0, 0.1397], ["P", "3a", 0, 0, 0.3623]], "relaxed_in": "r²SCAN", "starting_structure": "a calculated one from the Alexandria database"}, "values": {"net_doping_per_cm3": [1e+18, 1e+19, 1e+20, 1e+21], "seebeck_coefficient_microvolt_per_K": {"300 K": [-558, -361, -178, -45], "600 K": [-651, -453, -259, -85], "900 K": [-695, -498, -302, -116]}, "seebeck_coefficient_with_scattering_by_density_of_states_microvolt_per_K": {"300 K": [-509, -312, -128, -44], "600 K": [-605, -408, -218, -72], "900 K": [-658, -462, -268, -94]}, "seebeck_coefficient_by_axis_microvolt_per_K": {"a": {"300 K": [-563, -366, -183, -46], "600 K": [-655, -457, -263, -85], "900 K": [-698, -500, -304, -115]}, "c": {"300 K": [-525, -328, -139, -30], "600 K": [-607, -409, -216, -83], "900 K": [-667, -470, -277, -130]}}, "conductivity_over_relaxation_time_1e18_per_ohm_m_s": {"300 K": [0.081, 0.81, 7.9, 70], "600 K": [0.076, 0.76, 7.5, 68], "900 K": [0.072, 0.72, 7.1, 66]}, "conductivity_over_relaxation_time_by_axis_1e18_per_ohm_m_s": {"a": {"300 K": [0.11, 1.1, 11, 100], "600 K": [0.1, 1.0, 10, 97], "900 K": [0.1, 0.99, 9.9, 93]}, "c": {"300 K": [0.031, 0.3, 2.6, 11], "600 K": [0.021, 0.2, 1.9, 11], "900 K": [0.016, 0.16, 1.5, 12]}}, "undoped_seebeck_coefficient_microvolt_per_K": {"600 K": -384, "900 K": -278}, "undoped_seebeck_coefficient_with_scattering_by_density_of_states_microvolt_per_K": {"600 K": 105, "900 K": 23}, "undoped_seebeck_coefficient_by_axis_microvolt_per_K": {"a": {"600 K": -387, "900 K": -286}, "c": {"600 K": -357, "900 K": -188}}, "undoped_conductivity_over_relaxation_time_1e18_per_ohm_m_s": {"600 K": 2.3e-05, "900 K": 0.0035}, "undoped_conductivity_over_relaxation_time_by_axis_1e18_per_ohm_m_s": {"a": {"600 K": 3.1e-05, "900 K": 0.0048}, "c": {"600 K": 6.3e-06, "900 K": 0.00084}}, "undoped_carriers_of_each_sign_per_cm3": {"600 K": 190000000000000.0, "900 K": 3.1e+16}, "fermi_level_above_the_conduction_band_bottom_eV": {"300 K": [-0.11, -0.04, 0.03, 0.19], "600 K": [-0.27, -0.15, -0.02, 0.19], "900 K": [-0.45, -0.27, -0.08, 0.18]}, "conductivity_mass_in_electron_masses": {"300 K": [0.35, 0.35, 0.36, 0.4], "600 K": [0.37, 0.37, 0.38, 0.41], "900 K": [0.39, 0.39, 0.4, 0.43]}, "seebeck_mass_in_electron_masses": {"300 K": [1.6, 1.7, 1.7, 1.5], "600 K": [1.7, 1.7, 1.7, 1.5], "900 K": [1.6, 1.6, 1.6, 1.4]}, "highest_power_factor_over_relaxation_time_1e10_W_per_m_K2_s": {"300 K": 28, "600 K": 65, "900 K": 98}, "doping_at_that_power_factor_per_cm3": {"300 K": 3e+20, "600 K": 4e+20, "900 K": 5e+20}, "seebeck_coefficient_at_that_power_factor_microvolt_per_K": {"300 K": -114, "600 K": -156, "900 K": -166}, "gap_of_these_bands_eV": 1.36}, "ground_state": {"method": "r²SCAN", "program": "dft", "energy_above_hull_meV_per_atom": 61, "magnetic_order": "none"}, "notes_on_the_results": {"notes": ["The bands have a gap of 1.36 eV, against a gap of 1.38 eV without spin–orbit coupling.", "Within 0.3 eV of their bottom, the conduction bands have minima at the zone-boundary point k = (0, 0.5, 1) (3 valleys) and at the zone-boundary point k = (0, 0.5, 1) (3 valleys, 0.27 eV higher). Here k is in the reciprocal axes of the conventional cell. Valleys with a barrier of under 15 meV between them count as one. Where two bands cross, the interpolation can make the crossing look like a valley.", "The sums count the calculated bands' states within 1.2 eV of the band edges, with BoltzTraP2's limit on the Fermi function's argument (fd._FD_XMAX) set to 60. For the second set, our script finds the mean squared velocity at each energy in bins of 0.005 meV, on up to eight randomly shifted k-meshes.", "BoltzTraP2 interpolated the bands from 705 k-points that symmetry leaves distinct, and misses further points near the edges by about 1 meV. The crystal's lattice planes lie up to 9.6 Å apart, so each k-point near a band edge was put on a line of 12 across the zone, at right angles to those planes. As a check, the sums were repeated with lines of half as many, and with a Fourier series that is smoother from one line to the next, each time with other random shifts. That changes the given tables of Seebeck coefficients and conductivities by 3% or less, with a coefficient's size taken as at least 86 μV/K and at most 500.", "The undoped values hang on the gap, and the coefficient above all on the assumption that electrons and holes have the same relaxation time. At 600 and 900 K the two sets disagree even in its sign, so the bands alone don't settle it. At 600 and 900 K they hold only for a perfect crystal, since a real one's defects can outnumber so few carriers. At 300 K so few carriers cross the gap that they aren't given."]}, "run_times": {"this_property": ["r²SCAN+SOC single point with band energies, 3 runs (6 atoms, 100 k-points): from 7 s (bands at 49 k-points) to 15 s (bands at 234 k-points) on 16 vCPUs (AMD EPYC), summing to 35 s.", "r²SCAN+SOC single point with band energies, 2 runs (6 atoms, 100 k-points, bands at 160 k-points): 29 to 30 s each on 4 vCPUs (Intel Xeon).", "BoltzTraP2, band interpolation and Boltzmann transport, 3 runs (6 atoms, 16 bands): from 20 s to 22 s (both of those: 705 irreducible k-points) on 4 vCPUs (Intel Xeon), summing to 63 s.", "BoltzTraP2, band interpolation and search for valleys (6 atoms, 16 bands, 391 irreducible k-points): 7 s on 4 vCPUs (AMD EPYC).", "Together these used 18 vCPU-minutes."]}}